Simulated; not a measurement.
{"material": "amorphous Y₀.₇Ga₀.₃O₁.₅ on Ge", "family": "amorphous insulators on silicon, germanium and other cubic channels", "design": {"channel": "Ge", "host": "Y", "guest": "Ga", "share": 0.3, "nitrogen": 0}, "what": "one periodic stack of amorphous Y₀.₇Ga₀.₃O₁.₅ and Ge(001), with two interfaces", "formula": "Ga15Y35Ge88O91", "method": "A stack is periodic, with two abrupt interfaces on Ge(001), and has no native oxide, interlayer, hydrogen or fixed charge. The insulator has just enough extra anions to take the electrons of the faces' cut bonds. The insulator was melted and quenched between the faces by the learned potential PET-MAD, with every mass set to 25 u, under restraints that keep the channel whole, its back bonds free of anions, the anions apart and the film unpolarised. Then r²SCAN relaxed it for up to about eight steps at one k-point, with the channel's inner planes held, and lined up the two sides by the potentials at their atoms. The insulator's edges are medians over 6 cells of the glass alone, which PET-MAD quenched and r²SCAN relaxed. They are from PBE0 with 1/ε∞ of exact exchange, in one snapshot of PET-MAD's zero-point and 300 K vibrations. The channel's edges are HSE06's at r²SCAN's lattice, with the valence edge raised as spin–orbit coupling raises r²SCAN's. The code is our DFT code, but for the channel's lattice and spin–orbit shift and the glass's ε∞, which are VASP's.", "check_against_measurements": {"summary": "This method failed its check, against internal photoemission from one group on 12 channels and photoemission from seven groups on silicon. Between channels, a change in the insulator's conduction edge over the channel's valence edge was 0.68 eV off (root mean square), where 0.5 was allowed and predicting no change gives 0.70. A change of insulator was 0.69 eV off for electrons, against 0.64, and 0.87 for holes, against 0.92. Without silica, both were about twice as far off as predicting no change. Against internal photoemission, the conduction edges of insulators other than silica lay 0.5 eV too low on silicon, on average, and 0.5 eV too high on germanium. Barriers for holes were 0.7 eV too high on average, and Al₂O₃'s and HfO₂'s on silicon 0.9 to 2.3 eV too high. Nine of the alloy channels weren't compared, SiGe among them. The channel's gap, which the barrier for electrons subtracts, is unchecked, as are the density, the permittivity and the bonds.", "properties": {}}, "caveats": ["The potential feels no long-range field, and it sets where the ions near the interface end up, and so the interface's dipole. Melting eight pairs again in r²SCAN moved their mean barriers by up to 0.7 eV, and the standard errors leave that out.", "A stack has a gap if r²SCAN gives it over 0.3 eV at its one k-point. The others are averaged in, and the mean is unsound if they are the majority.", "By our own rule, a cell is partly crystallised if its cations' strongest Bragg peak is over half a perfect crystal's. Glassy ones have 0.15 to 0.4 of it, and some lie between.", "The hybrid's gaps of these glasses can miss those of real films by about 2 eV either way. Silica's is 9.9 eV against a measured 8.9 (Afanas'ev and Stesmans, 2000)."], "this_stack": {"electron_barrier_ev": 1.927, "hole_barrier_ev": 2.987, "r2scan_gap_at_one_k_point_ev": 0.767}, "mean_of_all_stacks": {"electron_barrier_ev": 1.991, "hole_barrier_ev": 2.923, "percent_with_a_gap": 100.0}, "partly_crystallised": false, "strongest_bragg_peak_of_the_cations": 0.285, "mean_atom_of_the_channel_faces": {"bonds_to_insulator_anions": 2.062, "bonds_to_insulator_cations": 0.0, "bonds_along_the_face": 0.0, "share_with_under_four_bonds": 0.0}, "largest_force_left_ev_angstrom": 0.081, "quench_ps": 14.1, "structure_from_learned_potential": {"lattice_angstrom": [[11.361, 0.0, 0.0], [0.0, 11.361, 0.0], [0.0, 0.0, 32.401]], "sites_fractional": [["Ge", 0.974, 0.0028, 0.4359], ["Ge", 0.2877, 0.2886, 0.4437], ["Ge", 0.9796, 0.4767, 0.4402], ["Ge", 0.2726, 0.771, 0.4455], ["Ge", 0.5034, 0.969, 0.4522], ["Ge", 0.7703, 0.2583, 0.4304], ["Ge", 0.4953, 0.4923, 0.4363], ["Ge", 0.7776, 0.7676, 0.4453], ["Ge", 0.1349, 0.3808, 0.3967], ["Ge", 0.3891, 0.1231, 0.4048], ["Ge", 0.1307, 0.8819, 0.4006], ["Ge", 0.3697, 0.6276, 0.3968], ["Ge", 0.6292, 0.3794, 0.3928], ["Ge", 0.8755, 0.1255, 0.3856], ["Ge", 0.627, 0.8666, 0.3997], ["Ge", 0.8791, 0.6291, 0.3972], ["Ge", 0.01, 0.2556, 0.3501], ["Ge", 0.2553, 0.0069, 0.3556], ["Ge", 0.0076, 0.7542, 0.3535], ["Ge", 0.2503, 0.5052, 0.351], ["Ge", 0.5018, 0.2468, 0.3533], ["Ge", 0.7427, 0.9935, 0.3506], ["Ge", 0.5003, 0.7479, 0.3531], ["Ge", 0.7535, 0.5064, 0.3512], ["Ge", 0.125, 0.125, 0.3068], ["Ge", 0.375, 0.375, 0.3068], ["Ge", 0.125, 0.625, 0.3068], ["Ge", 0.375, 0.875, 0.3068], ["Ge", 0.625, 0.125, 0.3068], ["Ge", 0.875, 0.375, 0.3068], ["Ge", 0.625, 0.625, 0.3068], ["Ge", 0.875, 0.875, 0.3068], ["Ge", 0.0, 0.0, 0.263], ["Ge", 0.25, 0.25, 0.263], ["Ge", 0.0, 0.5, 0.263], ["Ge", 0.25, 0.75, 0.263], ["Ge", 0.5, 0.0, 0.263], ["Ge", 0.75, 0.25, 0.263], ["Ge", 0.5, 0.5, 0.263], ["Ge", 0.75, 0.75, 0.263], ["Ge", 0.125, 0.375, 0.2191], ["Ge", 0.375, 0.125, 0.2191], ["Ge", 0.125, 0.875, 0.2191], ["Ge", 0.375, 0.625, 0.2191], ["Ge", 0.625, 0.375, 0.2191], ["Ge", 0.875, 0.125, 0.2191], ["Ge", 0.625, 0.875, 0.2191], ["Ge", 0.875, 0.625, 0.2191], ["Ge", 0.0, 0.25, 0.1753], ["Ge", 0.25, 0.0, 0.1753], ["Ge", 0.0, 0.75, 0.1753], ["Ge", 0.25, 0.5, 0.1753], ["Ge", 0.5, 0.25, 0.1753], ["Ge", 0.75, 0.0, 0.1753], ["Ge", 0.5, 0.75, 0.1753], ["Ge", 0.75, 0.5, 0.1753], ["Ge", 0.125, 0.125, 0.1315], ["Ge", 0.375, 0.375, 0.1315], ["Ge", 0.125, 0.625, 0.1315], ["Ge", 0.375, 0.875, 0.1315], ["Ge", 0.625, 0.125, 0.1315], ["Ge", 0.875, 0.375, 0.1315], ["Ge", 0.625, 0.625, 0.1315], ["Ge", 0.875, 0.875, 0.1315], ["Ge", 0.004, 0.9961, 0.0887], ["Ge", 0.2548, 0.2443, 0.0873], ["Ge", 0.0055, 0.4982, 0.0857], ["Ge", 0.2583, 0.7407, 0.0848], ["Ge", 0.4996, 0.0003, 0.0852], ["Ge", 0.7467, 0.2511, 0.0893], ["Ge", 0.4967, 0.5089, 0.0834], ["Ge", 0.7475, 0.7488, 0.0868], ["Ge", 0.1383, 0.3705, 0.0429], ["Ge", 0.3747, 0.1233, 0.0392], ["Ge", 0.1303, 0.8684, 0.0456], ["Ge", 0.3801, 0.6344, 0.0307], ["Ge", 0.6268, 0.375, 0.0451], ["Ge", 0.8806, 0.1316, 0.0494], ["Ge", 0.6198, 0.87, 0.0413], ["Ge", 0.8745, 0.6241, 0.0433], ["Ge", 0.0054, 0.2442, 0.0029], ["Ge", 0.2217, 0.0124, 0.999], ["Ge", 0.9874, 0.7645, 0.0019], ["Ge", 0.2769, 0.4643, 0.9931], ["Ge", 0.4956, 0.2653, 0.9994], ["Ge", 0.772, 0.9905, 0.008], ["Ge", 0.5015, 0.7876, 0.9812], ["Ge", 0.7768, 0.4704, 0.0022], ["O", 0.2729, 0.8234, 0.6241], ["Ga", 0.9016, 0.7819, 0.8482], ["O", 0.4092, 0.3847, 0.9779], ["O", 0.7468, 0.1942, 0.8891], ["Ga", 0.2304, 0.0421, 0.5515], ["O", 0.085, 0.0918, 0.0019], ["Y", 0.0091, 0.0188, 0.9354], ["O", 0.8892, 0.1026, 0.7099], ["O", 0.2023, 0.5045, 0.6811], ["Y", 0.6049, 0.215, 0.7405], ["O", 0.7938, 0.8738, 0.8132], ["Y", 0.2715, 0.7037, 0.6817], ["O", 0.2058, 0.1012, 0.769], ["O", 0.2659, 0.1229, 0.6812], ["O", 0.8507, 0.2283, 0.5397], ["O", 0.4128, 0.3766, 0.4646], ["Ga", 0.7327, 0.3203, 0.5611], ["O", 0.2227, 0.2737, 0.4924], ["O", 0.7317, 0.0319, 0.9563], ["Y", 0.2893, 0.2725, 0.8044], ["O", 0.8866, 0.3623, 0.9901], ["Y", 0.8234, 0.9596, 0.7506], ["Y", 0.1552, 0.2744, 0.8988], ["O", 0.9351, 0.4899, 0.6239], ["O", 0.4739, 0.0615, 0.7326], ["Ga", 0.3904, 0.5275, 0.8559], ["Ga", 0.4297, 0.5029, 0.6039], ["Y", 0.307, 0.7239, 0.5573], ["O", 0.2542, 0.6192, 0.8692], ["Y", 0.1177, 0.4768, 0.7414], ["O", 0.4866, 0.7847, 0.553], ["O", 0.198, 0.9781, 0.9452], ["Y", 0.9398, 0.4684, 0.8297], ["Y", 0.6232, 0.286, 0.8399], ["O", 0.1061, 0.6687, 0.5695], ["Y", 0.5216, 0.9662, 0.5646], ["O", 0.9293, 0.8083, 0.7276], ["Y", 0.6158, 0.6306, 0.5303], ["O", 0.7872, 0.7062, 0.4947], ["O", 0.4675, 0.3118, 0.6934], ["O", 0.5656, 0.4904, 0.6334], ["Ga", 0.427, 0.2921, 0.9081], ["O", 0.0167, 0.5029, 0.4924], ["O", 0.7449, 0.4841, 0.949], ["O", 0.5084, 0.6492, 0.8636], ["O", 0.7248, 0.7061, 0.5845], ["Y", 0.1192, 0.018, 0.828], ["O", 0.4453, 0.9037, 0.9515], ["O", 0.9748, 0.0941, 0.4805], ["Y", 0.0125, 0.6984, 0.5137], ["Y", 0.0185, 0.2682, 0.5068], ["Ga", 0.9189, 0.7431, 0.6744], ["O", 0.0102, 0.1106, 0.8769], ["O", 0.0742, 0.3454, 0.7972], ["O", 0.884, 0.8849, 0.9827], ["O", 0.1976, 0.4603, 0.9469], ["O", 0.3088, 0.2018, 0.9317], ["Y", 0.5648, 0.2917, 0.6343], ["Ga", 0.0197, 0.7276, 0.7655], ["O", 0.501, 0.1587, 0.879], ["Y", 0.853, 0.3365, 0.9193], ["O", 0.9763, 0.6385, 0.8583], ["Y", 0.7529, 0.577, 0.7407], ["O", 0.293, 0.8983, 0.7029], ["O", 0.1837, 0.0315, 0.6119], ["O", 0.1152, 0.16, 0.5513], ["O", 0.5825, 0.2509, 0.5631], ["Ga", 0.5527, 0.0086, 0.6853], ["O", 0.5581, 0.2224, 0.9517], ["O", 0.9509, 0.0642, 0.7931], ["O", 0.6506, 0.96, 0.8824], ["O", 0.7219, 0.9806, 0.5785], ["O", 0.0114, 0.4146, 0.8904], ["O", 0.1195, 0.3166, 0.6278], ["Y", 0.803, 0.0433, 0.6515], ["O", 0.3783, 0.1002, 0.548], ["O", 0.4287, 0.6332, 0.7171], ["O", 0.7526, 0.3281, 0.6211], ["O", 0.9965, 0.3499, 0.7131], ["O", 0.5719, 0.5872, 0.4675], ["O", 0.2395, 0.1482, 0.8542], ["O", 0.9397, 0.85, 0.5514], ["Y", 0.9275, 0.3197, 0.652], ["O", 0.7671, 0.425, 0.8581], ["Ga", 0.3028, 0.9726, 0.6489], ["O", 0.7078, 0.1527, 0.7969], ["O", 0.3078, 0.3761, 0.8642], ["Y", 0.1026, 0.59, 0.9086], ["O", 0.6567, 0.4141, 0.7426], ["O", 0.0381, 0.7106, 0.9553], ["O", 0.6148, 0.7165, 0.9515], ["O", 0.8891, 0.8646, 0.6358], ["O", 0.9466, 0.1397, 0.6251], ["O", 0.4827, 0.2936, 0.7899], ["O", 0.7191, 0.4778, 0.5526], ["Ga", 0.6271, 0.1039, 0.9148], ["Y", 0.606, 0.7997, 0.8331], ["Y", 0.2525, 0.7474, 0.8204], ["O", 0.8669, 0.9009, 0.4588], ["O", 0.3831, 0.8701, 0.4659], ["Y", 0.1152, 0.5344, 0.6203], ["O", 0.7101, 0.1725, 0.4689], ["O", 0.6318, 0.6844, 0.7764], ["O", 0.7485, 0.7185, 0.8742], ["O", 0.1983, 0.8888, 0.5445], ["Y", 0.8268, 0.0561, 0.8464], ["O", 0.2715, 0.3579, 0.7424], ["O", 0.2499, 0.9049, 0.8578], ["Ga", 0.4691, 0.6857, 0.768], ["O", 0.0463, 0.8206, 0.8117], ["O", 0.8941, 0.3433, 0.4525], ["O", 0.2032, 0.7062, 0.4884], ["O", 0.0007, 0.2202, 0.9473], ["Y", 0.4105, 0.3036, 0.5387], ["O", 0.8011, 0.6346, 0.6798], ["O", 0.0706, 0.7086, 0.6567], ["Y", 0.3438, 0.0218, 0.9003], ["Y", 0.0245, 0.1912, 0.7494], ["Y", 0.0824, 0.8488, 0.602], ["Y", 0.7471, 0.8452, 0.9256], ["Y", 0.4544, 0.446, 0.7411], ["O", 0.3909, 0.5542, 0.7973], ["O", 0.9358, 0.58, 0.7701], ["O", 0.5874, 0.9829, 0.4984], ["Y", 0.7495, 0.5425, 0.6183], ["O", 0.5195, 0.4136, 0.8855], ["O", 0.6914, 0.9354, 0.7005], ["O", 0.9094, 0.8998, 0.8903], ["O", 0.4269, 0.8119, 0.7989], ["O", 0.1689, 0.6733, 0.7543], ["Y", 0.6464, 0.5646, 0.8979], ["O", 0.4443, 0.5135, 0.5474], ["O", 0.3101, 0.6028, 0.6155], ["O", 0.6438, 0.1489, 0.6733], ["Ga", 0.8074, 0.8392, 0.5833], ["Y", 0.7897, 0.0554, 0.5123], ["Ga", 0.0944, 0.1674, 0.6072], ["O", 0.3782, 0.3401, 0.6077], ["Y", 0.2808, 0.313, 0.6718], ["Ga", 0.3102, 0.0431, 0.7292], ["O", 0.4665, 0.9931, 0.637]]}, "structure_after_r2scan": {"lattice_angstrom": [[11.361, 0.0, 0.0], [0.0, 11.361, 0.0], [0.0, 0.0, 32.401]], "sites_fractional": [["Ge", 0.9685, 0.002, 0.4347], ["Ge", 0.2834, 0.2879, 0.4422], ["Ge", 0.978, 0.4754, 0.4389], ["Ge", 0.2667, 0.7717, 0.4439], ["Ge", 0.497, 0.9685, 0.4499], ["Ge", 0.7662, 0.2591, 0.4289], ["Ge", 0.4905, 0.4927, 0.4351], ["Ge", 0.7745, 0.7669, 0.4438], ["Ge", 0.133, 0.3807, 0.3959], ["Ge", 0.3869, 0.1244, 0.4044], ["Ge", 0.1276, 0.8836, 0.3998], ["Ge", 0.3663, 0.6279, 0.3961], ["Ge", 0.6261, 0.3813, 0.3924], ["Ge", 0.8722, 0.1259, 0.3849], ["Ge", 0.6238, 0.8665, 0.3993], ["Ge", 0.8779, 0.629, 0.3967], ["Ge", 0.0085, 0.2543, 0.3495], ["Ge", 0.2549, 0.0071, 0.3545], ["Ge", 0.0064, 0.7535, 0.3527], ["Ge", 0.2492, 0.5045, 0.35], ["Ge", 0.501, 0.2469, 0.3525], ["Ge", 0.7415, 0.992, 0.3498], ["Ge", 0.4991, 0.7472, 0.3522], ["Ge", 0.7526, 0.5057, 0.3505], ["Ge", 0.125, 0.125, 0.3068], ["Ge", 0.375, 0.375, 0.3068], ["Ge", 0.125, 0.625, 0.3068], ["Ge", 0.375, 0.875, 0.3068], ["Ge", 0.625, 0.125, 0.3068], ["Ge", 0.875, 0.375, 0.3068], ["Ge", 0.625, 0.625, 0.3068], ["Ge", 0.875, 0.875, 0.3068], ["Ge", 0.0, 0.0, 0.263], ["Ge", 0.25, 0.25, 0.263], ["Ge", 0.0, 0.5, 0.263], ["Ge", 0.25, 0.75, 0.263], ["Ge", 0.5, 0.0, 0.263], ["Ge", 0.75, 0.25, 0.263], ["Ge", 0.5, 0.5, 0.263], ["Ge", 0.75, 0.75, 0.263], ["Ge", 0.125, 0.375, 0.2191], ["Ge", 0.375, 0.125, 0.2191], ["Ge", 0.125, 0.875, 0.2191], ["Ge", 0.375, 0.625, 0.2191], ["Ge", 0.625, 0.375, 0.2191], ["Ge", 0.875, 0.125, 0.2191], ["Ge", 0.625, 0.875, 0.2191], ["Ge", 0.875, 0.625, 0.2191], ["Ge", 0.0, 0.25, 0.1753], ["Ge", 0.25, 0.0, 0.1753], ["Ge", 0.0, 0.75, 0.1753], ["Ge", 0.25, 0.5, 0.1753], ["Ge", 0.5, 0.25, 0.1753], ["Ge", 0.75, 0.0, 0.1753], ["Ge", 0.5, 0.75, 0.1753], ["Ge", 0.75, 0.5, 0.1753], ["Ge", 0.125, 0.125, 0.1315], ["Ge", 0.375, 0.375, 0.1315], ["Ge", 0.125, 0.625, 0.1315], ["Ge", 0.375, 0.875, 0.1315], ["Ge", 0.625, 0.125, 0.1315], ["Ge", 0.875, 0.375, 0.1315], ["Ge", 0.625, 0.625, 0.1315], ["Ge", 0.875, 0.875, 0.1315], ["Ge", 0.0021, 0.9977, 0.0888], ["Ge", 0.2529, 0.2455, 0.0873], ["Ge", 0.0039, 0.4993, 0.086], ["Ge", 0.2562, 0.742, 0.085], ["Ge", 0.4982, 0.001, 0.0855], ["Ge", 0.7453, 0.252, 0.0895], ["Ge", 0.4953, 0.5098, 0.0839], ["Ge", 0.7459, 0.7494, 0.0869], ["Ge", 0.1337, 0.3708, 0.043], ["Ge", 0.3717, 0.1227, 0.0389], ["Ge", 0.1266, 0.8691, 0.0456], ["Ge", 0.3776, 0.6347, 0.0307], ["Ge", 0.6236, 0.3754, 0.0452], ["Ge", 0.8781, 0.1325, 0.0491], ["Ge", 0.6184, 0.8715, 0.0414], ["Ge", 0.8716, 0.6243, 0.0431], ["Ge", 0.0014, 0.2448, 0.0031], ["Ge", 0.2161, 0.0133, 0.9992], ["Ge", 0.9833, 0.7662, 0.0021], ["Ge", 0.2731, 0.4646, 0.9939], ["Ge", 0.491, 0.2664, 0.9999], ["Ge", 0.7692, 0.9926, 0.008], ["Ge", 0.4988, 0.7883, 0.9823], ["Ge", 0.7729, 0.47, 0.0026], ["O", 0.2664, 0.824, 0.6237], ["Ga", 0.8937, 0.7826, 0.849], ["O", 0.4038, 0.3838, 0.9777], ["O", 0.7393, 0.1948, 0.8888], ["Ga", 0.2237, 0.0441, 0.5517], ["O", 0.0808, 0.0933, 0.0015], ["Y", 0.0029, 0.0189, 0.9359], ["O", 0.8841, 0.1, 0.71], ["O", 0.1934, 0.5068, 0.6815], ["Y", 0.5968, 0.2166, 0.7406], ["O", 0.7851, 0.8745, 0.8135], ["Y", 0.2648, 0.7044, 0.6815], ["O", 0.1975, 0.1026, 0.7688], ["O", 0.2586, 0.1249, 0.6807], ["O", 0.8441, 0.2303, 0.5382], ["O", 0.4069, 0.377, 0.4628], ["Ga", 0.7265, 0.3216, 0.5604], ["O", 0.2177, 0.2707, 0.4907], ["O", 0.7303, 0.0344, 0.956], ["Y", 0.282, 0.2739, 0.8046], ["O", 0.8819, 0.3616, 0.9901], ["Y", 0.8159, 0.9596, 0.7508], ["Y", 0.1488, 0.2742, 0.8989], ["O", 0.9281, 0.4914, 0.6224], ["O", 0.4655, 0.0637, 0.7318], ["Ga", 0.3834, 0.5277, 0.8566], ["Ga", 0.4227, 0.5036, 0.6034], ["Y", 0.3019, 0.7244, 0.5574], ["O", 0.2469, 0.6196, 0.8697], ["Y", 0.1098, 0.4776, 0.7419], ["O", 0.48, 0.7869, 0.5517], ["O", 0.1933, 0.9804, 0.9453], ["Y", 0.9329, 0.4695, 0.8306], ["Y", 0.616, 0.2869, 0.8401], ["O", 0.1026, 0.6681, 0.5688], ["Y", 0.5153, 0.9679, 0.563], ["O", 0.9208, 0.8083, 0.7274], ["Y", 0.6086, 0.6315, 0.5295], ["O", 0.7798, 0.7079, 0.4934], ["O", 0.4602, 0.3138, 0.6931], ["O", 0.5587, 0.4908, 0.6327], ["Ga", 0.4213, 0.2922, 0.9088], ["O", 0.0123, 0.503, 0.4911], ["O", 0.7403, 0.4836, 0.9492], ["O", 0.5013, 0.649, 0.8644], ["O", 0.7169, 0.7071, 0.5839], ["Y", 0.1116, 0.0193, 0.8281], ["O", 0.4411, 0.9036, 0.9524], ["O", 0.9687, 0.093, 0.4796], ["Y", 0.0089, 0.6963, 0.5128], ["Y", 0.0134, 0.2663, 0.5053], ["Ga", 0.911, 0.7442, 0.6739], ["O", 0.0031, 0.1112, 0.8772], ["O", 0.0668, 0.3475, 0.7974], ["O", 0.8797, 0.8868, 0.9831], ["O", 0.193, 0.462, 0.9478], ["O", 0.3025, 0.2021, 0.9317], ["Y", 0.5572, 0.2923, 0.6337], ["Ga", 0.0103, 0.7281, 0.766], ["O", 0.4945, 0.1593, 0.8792], ["Y", 0.847, 0.3358, 0.9198], ["O", 0.9708, 0.6401, 0.8588], ["Y", 0.7443, 0.5791, 0.7409], ["O", 0.2837, 0.8999, 0.7025], ["O", 0.1744, 0.0318, 0.6118], ["O", 0.1105, 0.1642, 0.5514], ["O", 0.576, 0.2525, 0.5624], ["Ga", 0.5453, 0.0105, 0.6848], ["O", 0.5526, 0.2226, 0.9519], ["O", 0.9426, 0.0658, 0.7933], ["O", 0.6418, 0.96, 0.8833], ["O", 0.7152, 0.9804, 0.5758], ["O", 0.0052, 0.4155, 0.8908], ["O", 0.112, 0.3186, 0.628], ["Y", 0.7966, 0.0445, 0.6518], ["O", 0.3719, 0.1027, 0.5481], ["O", 0.4193, 0.6339, 0.7179], ["O", 0.7453, 0.3296, 0.6206], ["O", 0.9878, 0.3508, 0.7133], ["O", 0.566, 0.586, 0.467], ["O", 0.2325, 0.1484, 0.8541], ["O", 0.935, 0.8448, 0.5512], ["Y", 0.92, 0.3234, 0.6517], ["O", 0.7603, 0.4254, 0.8587], ["Ga", 0.2952, 0.9738, 0.6485], ["O", 0.6996, 0.1543, 0.797], ["O", 0.3003, 0.3767, 0.8642], ["Y", 0.0964, 0.5903, 0.9095], ["O", 0.6485, 0.4161, 0.7427], ["O", 0.0307, 0.7156, 0.9546], ["O", 0.6079, 0.7152, 0.9513], ["O", 0.8804, 0.8657, 0.6353], ["O", 0.9378, 0.1434, 0.625], ["O", 0.4751, 0.2942, 0.7898], ["O", 0.7124, 0.4794, 0.552], ["Ga", 0.6211, 0.1046, 0.9152], ["Y", 0.5979, 0.8, 0.8341], ["Y", 0.2436, 0.7475, 0.821], ["O", 0.8594, 0.9024, 0.4569], ["O", 0.3778, 0.8703, 0.4636], ["Y", 0.1084, 0.5362, 0.6203], ["O", 0.7028, 0.1765, 0.4675], ["O", 0.623, 0.6842, 0.7771], ["O", 0.7414, 0.7191, 0.8747], ["O", 0.1944, 0.8901, 0.5444], ["Y", 0.8191, 0.056, 0.8466], ["O", 0.2636, 0.3583, 0.7422], ["O", 0.241, 0.9052, 0.8582], ["Ga", 0.4603, 0.6854, 0.769], ["O", 0.0365, 0.8228, 0.8118], ["O", 0.8918, 0.3425, 0.4505], ["O", 0.1967, 0.7086, 0.4869], ["O", 0.9958, 0.2209, 0.9473], ["Y", 0.4035, 0.3035, 0.5383], ["O", 0.7955, 0.6331, 0.6796], ["O", 0.0626, 0.7107, 0.6559], ["Y", 0.3378, 0.0215, 0.9005], ["Y", 0.0168, 0.1918, 0.7493], ["Y", 0.0758, 0.848, 0.6012], ["Y", 0.7392, 0.846, 0.9266], ["Y", 0.4463, 0.4469, 0.7413], ["O", 0.3826, 0.5539, 0.7979], ["O", 0.926, 0.5814, 0.7708], ["O", 0.5792, 0.9853, 0.4963], ["Y", 0.7414, 0.5441, 0.6177], ["O", 0.5124, 0.4142, 0.8858], ["O", 0.6839, 0.9379, 0.7008], ["O", 0.9006, 0.9013, 0.8905], ["O", 0.4181, 0.8115, 0.7998], ["O", 0.1595, 0.6736, 0.7552], ["Y", 0.6401, 0.5648, 0.8987], ["O", 0.4361, 0.5159, 0.5469], ["O", 0.3032, 0.6031, 0.6158], ["O", 0.6368, 0.1503, 0.673], ["Ga", 0.8003, 0.8398, 0.5822], ["Y", 0.7808, 0.0583, 0.5104], ["Ga", 0.0864, 0.1687, 0.6074], ["O", 0.371, 0.3409, 0.6072], ["Y", 0.2733, 0.3154, 0.6718], ["Ga", 0.3017, 0.0448, 0.7288], ["O", 0.4593, 0.9941, 0.6366]]}, "definitions": "The barrier for holes is the channel's valence edge less the insulator's, and that for electrons is the insulator's conduction edge less the channel's. By our own rule, the glass's valence edge passes over one filled level for every 20 anions, which in oxides usually puts it 0.2 to 0.7 eV under the highest, and with nitrogen can put it further. Its conduction edge passes over up to as many empty levels that are spread over fewer than ten atoms.", "run_times": ["r²SCAN and HSE06 on the channel's crystal in our DFT code (8 atoms): 44 s on 16 vCPUs (Intel Xeon).", "melt, quench and vibrations of the glass with PET-MAD, 6 runs (100 atoms): 1,458 to 2,044 s each on 4 vCPUs (AMD EPYC).", "r²SCAN relaxation of the glass in our DFT code, 6 runs (100 atoms): 153 to 437 s each on 16 vCPUs (AMD EPYC, Intel Xeon).", "levels of the glass in our DFT code, once with HSE06 and twice with dielectric-dependent PBE0, 6 runs (100 atoms): 248 to 917 s each on 16 vCPUs (AMD EPYC, Intel Xeon).", "melt and quench of the insulator on the channel with PET-MAD, 10 runs (229 atoms): 571 to 1,191 s each on 16 vCPUs (AMD EPYC, Intel Xeon).", "r²SCAN relaxation of the stack in our DFT code, 10 runs (229 atoms): 255 to 550 s each on 16 vCPUs (AMD EPYC, Intel Xeon)."]}